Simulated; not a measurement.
{"formula": "GeSi3O8", "space_group": "P3_221", "property": "point defect", "of": {"defect": "Al on Ge's site"}, "method": {"name": "DD-RSH-CAM supercell at one k-point, with the atoms held where r²SCAN left them after a search in PBEsol, and corrected for its size", "program": "VASP 6.6.1, with our DFT code for the band gap and the permittivities, and pydefect 0.10.1 for the correction", "known_error": "Four deep acceptors' levels were 0.4 to 1.2 eV deeper than measured."}, "notes": ["Charges from +3 to −1 were calculated, in a supercell of 72 atoms whose images lie 9.9 Å apart. There, at one mean-value k-point, away from Γ, VASP relaxed 15 defect structures with PBEsol, and then, with r²SCAN, the best at each charge that the defect held. A relaxation stops, often at its first step in the second functional, once it is predicted to gain under 4 meV more in the first or 8 meV in the second, and that gain is counted. One that runs out of steps may have up to 50 meV left. The size correction (after Kumagai and Oba) uses a static permittivity of 4.7 to 5.0 by axis.", "Only the nearest neighbours are listed, so longer bonds may be left out.", "In our tests on nine oxides of Zn, Cd or main-group metals, DD-RSH-CAM's gap was always wider than the measured one, by 0.7 eV on average. So this gap may be too wide, and levels may lie nearer one edge or both than is given.", "The remaining notes are on the crystal's structure and ground state.", "The gap in r²SCAN is typically 20 to 30% too narrow, by our tests."], "caution": "Some of these results are doubtful; see the notes after them.", "values": {"host_band_gap_eV": 9.96, "stable_charges": [0, -1], "further_charges_may_be_stable": true, "transition_levels": [{"charges": "0/-1", "above_valence_band_eV": 3.49, "below_conduction_band_eV": 6.48}]}, "structure": {"cell": {"a": 9.877, "c": 5.465}, "sites": [["Ge", "3a", 0.2359, 0, "2/3"], ["Si", "3a", 0.7296, 0, "2/3"], ["Si", "6c", 0.232, 0.5026, 0.6811], ["O", "6c", 0.0582, 0.8527, 0.5585], ["O", "6c", 0.0658, 0.3701, 0.5717], ["O", "6c", 0.1408, 0.7072, 0.2306], ["O", "6c", 0.2095, 0.6407, 0.7957]], "relaxed_in": "r²SCAN", "starting_structure": "an ordered model of a disordered alloy, made by putting other elements into a structure from the Materials Project or the Crystallography Open Database and relaxing it with the learned potential PET-OMat"}, "ground_state": {"method": "r²SCAN", "program": "our DFT code", "energy_above_hull_meV_per_atom": 22, "magnetic_order": "none"}, "notes_on_the_results": {"notes": ["VASP then ran DD-RSH-CAM on three of the defect's structures and on the perfect cell, with the atoms held. Those are the states that were stable in r²SCAN or might become so, and the hybrid hasn't tested any other charge. The valence-band top is the perfect cell's highest level, moved by r²SCAN's step from its k-point to the true top, and the gap of 10.0 eV is DD-RSH-CAM's by our DFT code. DD-RSH-CAM's share of exact exchange falls from 100% at short range to 40% at long range, which is the inverse of the crystal's electronic permittivity, and is half way between at 0.3 Å.", "As the Fermi level rises through the gap, the defect's charge goes from 0 to −1. (0/−1) lies 3.49 eV above the valence-band top and 6.48 eV below the conduction-band bottom. No positive state was found to be stable in the gap (but no starting structure put a second hole into the first one's distortion).", "Counting from the valence-band top, the study from r²SCAN's energies, in HSE06's gap of 7.0 eV, has (0/−1) at 2.47 eV. That puts (0/−1) 4.50 eV below HSE06's conduction-band bottom. That study's energy at a charge of 0 isn't plain r²SCAN's, whose self-interaction tends to spread a carrier. The trapped hole's energy is taken from its orbital, as calculated in the same structure without that carrier.", "At a charge of −1, it has 4 O at 1.73 Å, where Ge had 4 O at 1.73 Å. At a charge of 0, with one unpaired electron and 88% of the atoms' spin on one O, it has 4 O at 1.70 to 1.89 Å, where Ge had 4 O at 1.73 Å.", "At a charge of −1, DD-RSH-CAM leaves a force of 1.2 eV/Å, net of any in the perfect cell, on an atom, so that state might gain up to some tenths of an eV by relaxing. With self-interaction taken out, the study in r²SCAN traps a hole 2.47 eV from the valence-band top, at a charge of 0. Methods can differ by half an eV or more on such a carrier, even on one structure."]}, "run_times": {"this_property": ["Our DFT code, r²SCAN DFPT permittivity and Born charges with their ground state (36 atoms, 36 k-points, 36-point k-mesh for the density and further k-points of its own for the field's response): 36 s on 16 vCPUs (AMD EPYC).", "Our DFT code, RPA@r²SCAN dielectric matrix at one q-point with its ground state (36 atoms, 2 k-points, 1,926 empty bands, 150 eV screening cutoff): 79 s on 16 vCPUs (AMD EPYC).", "Our DFT code, DD-RSH-CAM single point (36 atoms, 16 k-points): 77 s on 16 vCPUs (AMD EPYC).", "Our DFT code, DD-RSH-CAM's screened stand-in single point with band energies (36 atoms, 16 k-points, bands at 1 k-point): 88 s on 16 vCPUs (AMD EPYC).", "Our DFT code, r²SCAN single point (36 atoms, 36 k-points): 25 s on 4 vCPUs (AMD EPYC).", "Our DFT code, HSE06 single point with band energies (36 atoms, 16 k-points, bands at 1 k-point): 73 s on 16 vCPUs (AMD EPYC).", "Our DFT code, r²SCAN single point with band energies (36 atoms, 45 k-points, bands at 4 k-points): 38 s on 4 vCPUs (AMD EPYC).", "Our DFT code, r²SCAN DFPT Γ-point phonons, permittivity and Born charges with their ground state (36 atoms, 36 k-points, 36-point k-mesh for the density and further k-points of its own for the field's response): 1.9 min on 16 vCPUs (AMD EPYC).", "pydefect, finite-size charge corrections, 24 runs: 2 to 4 s each on 4 vCPUs (AMD EPYC), summing to 68 s.", "Its runs, timed or not, include those on the perfect crystal, and the semilocal search for the defect's structures."]}}